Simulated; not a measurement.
{"formula": "AgCrSe2", "space_group": "R-3m", "property": "electric field gradients and quadrupole couplings", "method": {"name": "r²SCAN", "program": "dft", "known_error": "In our tests on 74 crystals, none a known magnet or with a U, 83 quadrupole couplings lay typically 10% from the measured ones, but small ones can be far off, and in four salts with nearly degenerate d orbitals Fe's Mössbauer splittings were mostly 1.6 to 3 times too large."}, "notes": ["The gradients are for atoms at rest. Vzz is the tensor's principal value of largest size. A coupling is the size of eQVzz/h, for the isotope's tabulated quadrupole moment Q (Stone, IAEA, INDC(NDS)-0833, 2021).", "The gradients are those of the magnetic state, whose order, uneven filling of the orbitals or slight distortion can give a site a gradient or an asymmetry that the structure's symmetry forbids. Where it makes a site's atoms differ, the largest is given. An NQR line leaves out the hyperfine field of that order, which would split it.", "The remaining notes are on the crystal's structure and ground state.", "The crystal lies 33 meV per atom above another structure of this formula, a measured one (COD 9012117) in space group R3m.", "r²SCAN can choose the wrong magnetic order, or give one to a crystal that really has none."], "caution": "The crystal's structure or ground state is in some doubt; see the notes after the results.", "structure": {"cell": {"a": 3.72, "c": 19.918}, "sites": [["Ag", "3a", 0, 0, 0], ["Cr", "3b", 0, 0, 0.5], ["Se", "6c", 0, 0, 0.2372]], "relaxed_in": "r²SCAN", "starting_structure": "a calculated one from the Alexandria database"}, "values": {"sites": {"Ag": {"Vzz_1e21_V_per_m2": -1.55, "asymmetry": 0.0}, "Cr": {"Vzz_1e21_V_per_m2": 0.63, "asymmetry": 0.0, "Vzz_axis": "along c", "isotope": "53Cr", "quadrupole_coupling_size_MHz": 2.3, "highest_NQR_line_MHz": 1.15}, "Se": {"Vzz_1e21_V_per_m2": 2.58, "asymmetry": 0.0}}}, "ground_state": {"method": "r²SCAN", "program": "dft", "energy_above_hull_meV_per_atom": 33, "magnetic_order": "antiferromagnetic"}, "notes_on_the_results": {"notes": ["By Löwdin's projections, Cr's d orbitals hold 4.71 electrons, and dxy + dx²−y² − (dxz + dyz)/2 − dz² is +0.02, with z along the axis of Vzz. These counts move charge from anions to cations, so they compare only between sites with like neighbours, and to about 0.03 electron. A positive imbalance makes Vzz more positive, but uneven p orbitals, which aren't counted, often outweigh it.", "The remaining notes are on the crystal's structure and ground state.", "Without a U, the gap in r²SCAN of a compound with moments on an open d shell can be several times too narrow."]}, "run_times": {"this_property": ["r²SCAN single point with electric field gradients (8 atoms, 1,568 k-points, spin-polarised): 26 s on 16 vCPUs (AMD EPYC).", "r²SCAN single point (8 atoms, 1,568 k-points, spin-polarised): 32 s on 16 vCPUs (AMD EPYC).", "Together these used 15 vCPU-minutes."]}}